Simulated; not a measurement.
{"formula": "CaLa4Ag5", "space_group": "P4/mmm", "property": "optical response and colour of a metal", "method": {"name": "r²SCAN", "program": "dft", "known_error": "In our tests on 21 metals, its reflectance near 633 nm missed the measured one by 4 percentage points in the median, but by 19 to 28 in copper, TiN and AuAl₂, and in an earlier test by 38 in VN."}, "notes": ["The spectrum is that of independent particles, without local fields or spin–orbit coupling. The free electrons' damping isn't calculated, but taken as 0.1 eV. The transitions between bands are smeared by 0.1 eV, and their lifetimes, which would smooth peaks and dips, are left out.", "A reflectance is a flat surface's at normal incidence, and the colour is that of its mirror reflection in daylight. They and ε are means over polarisations. The film is free-standing and has that mean ε, and the sunlight is AM1.5G. The sphere is far smaller than the wavelength, and a value for a range is a mean over photon energy.", "r²SCAN puts the filled d bands of Ag too high, so any transitions from them begin too low, in a true metal by some tenths of an eV. r²SCAN misplaces the f levels of La, so the transitions from or to them are unreliable.", "The lowest plasmon is taken as the first energy at which ε₁ rises through zero with an ε₂ under 2, or under 5 if that zero is sharp. The strongest peak of energy loss can lie far higher. Over 8 eV ε₁ often grazes zero, so the plasmon can be many eV wide, and another zero could have counted. Its energy hasn't been tested against measurement."], "caution": "The crystal's structure or ground state is in some doubt; see the notes after the results.", "structure": {"cell": {"a": 3.776, "c": 19.145}, "sites": [["Ca", "1a", 0, 0, 0], ["La", "2g", 0, 0, 0.196], ["La", "2g", 0, 0, 0.3992], ["Ag", "1d", 0.5, 0.5, 0.5], ["Ag", "2h", 0.5, 0.5, 0.0969], ["Ag", "2h", 0.5, 0.5, 0.2971]], "relaxed_in": "r²SCAN", "starting_structure": "a guess, made by putting other elements into a known structure and scaling its cell"}, "values": {"unscreened_plasma_energy_of_free_electrons_eV": 4.26, "least_unscreened_plasma_energy_over_polarisations_eV": 3.56, "polarisation_of_plasmon_and_onset": "across c", "lowest_plasmon_eV": 10.56, "interband_onset_eV": null, "reflectance_percent": {"450 nm": 44, "550 nm": 52, "633 nm": 52, "650 nm": 53}, "permittivity_at_633_nm": {"ε1": -3.7, "ε2": 11}, "interband_ε2": {"0.5 eV": 61, "0.75 eV": 39, "1 eV": 24, "1.25 eV": 18, "1.5 eV": 13, "2 eV": 11, "3 eV": 7.0, "5 eV": 5.2}, "plasmonic_quality_−ε1/ε2_at_633_nm": 0.35, "colour_CIELAB": {"L*": 77, "a*": -4, "b*": 7, "C*": 8}, "sunlight_absorbed_by_an_opaque_piece_percent": 40, "daylight_through_a_10_nm_film_percent": 38, "width_of_hyperbolic_range_eV": 0.0, "absorption_of_a_small_sphere_in_water_um2_per_um3": {"400 to 700 nm": 29, "700 to 1350 nm": 7.6}, "mean_interband_ε2_from_800_to_2500_nm": 29}, "ground_state": {"method": "r²SCAN", "program": "dft", "energy_above_hull_meV_per_atom": 18, "magnetic_order": "none"}, "notes_on_the_results": {"notes": ["The free electrons' plasma energy is 4.26 eV (4.6 across c and 3.6 along c). The plasmon is given for light polarised across c, where the crystal conducts best. That polarisation's ε₁ first rises through zero at 3.72 eV, but with an ε₂ of 5.7 that is too damped to count as a plasmon. The lowest zero that is sharp, or has little loss, is the plasmon at 10.56 eV.", "For light polarised across c, the ε₂ of the transitions between bands is already over 1 at 0.3 eV, the lowest energy that is looked at, so no onset is given. A clear window, in which it stays under 1 just above the plasmon, is looked for only where the plasmon lies under 5 eV.", "The absorption of a small sphere of it in water has no strong, clear peak between 0.5 and 5 eV, but rises to 62 μm² per μm³ by 5 eV. The sphere's plasmon needs ε₁ near −3.5 and a small ε₂.", "From 4.13 eV to 4.62 eV, ε₁ is negative for one polarisation and positive for another, and that is the widest of several such stretches. But to count as hyperbolic it has to be larger in size than ε₂ in both, and no such range is 0.05 eV wide. Within that stretch it comes nearest at 4.15 eV, where ε is 0.27 + 6.2i across c and −0.32 + 7.1i along c.", "The remaining notes are on the crystal's structure and ground state.", "The crystal's relaxation moved far from the starting structure."]}, "run_times": {"this_property": ["r²SCAN single point with independent-particle optics (10 atoms, 256 k-points, 128-point k-mesh for the optics, 206 bands, k·p interpolation between the k-points): 4.4 min on 4 vCPUs (Intel Xeon)."]}}